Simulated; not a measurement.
{"material": "amorphous Zr₅₀Te₅₀ oxide", "nominal_atomic_percent": {"O": 66.67, "Te": 16.67, "Zr": 16.67}, "how_its_cells_were_made": "The learned potential PET-MAD-S 1.6 cooled 6 melts of about 102 atoms (starting temperature 3500 to 3800 K) at 78 to 84 K/ps, with its pressure corrected to DFT's, to 45% of their starting temperature, and then to 300 K in a few ps. VASP, in r²SCAN+rVV10 without spin, then relaxed each glass's atoms and volume at 0 K. Springs kept the hot anions from pairing. So fast a quench leaves more disorder than a real glass has, and the composition may really crystallise or unmix.", "cell": "Number 3 of 6. One cell's values scatter about the glass's.", "atoms_in_the_cell": {"O": 68, "Te": 17, "Zr": 17}, "structure": {"method": "A learned potential's quench, last relaxed in r²SCAN+rVV10 by our DFT code.", "cubic_cell_side_angstrom": 11.359, "positions_angstrom": {"O": [[5.43, 10.69, 10.54], [10.97, 7.01, 7.39], [5.67, 9.86, 4.37], [7.84, 7.16, 7.82], [2.68, 0.44, 10.11], [9.74, 9.39, 8.39], [0.27, 2.31, 3.8], [10.99, 1.48, 9.38], [2.63, 0.53, 6.1], [9.26, 6.87, 1.66], [0.97, 10.66, 8.65], [9.0, 3.27, 9.76], [2.95, 9.22, 5.09], [2.0, 3.27, 6.39], [7.86, 5.33, 3.34], [0.06, 9.57, 5.6], [5.26, 1.45, 0.43], [2.12, 8.25, 7.45], [9.26, 8.77, 11.34], [5.85, 3.49, 2.77], [11.18, 10.74, 11.23], [2.04, 10.19, 1.33], [9.28, 6.59, 10.02], [9.49, 11.19, 3.35], [4.26, 3.29, 5.12], [1.34, 5.46, 10.43], [4.22, 6.4, 3.72], [4.46, 10.57, 2.01], [11.12, 4.35, 8.6], [8.4, 1.87, 4.36], [8.18, 8.58, 3.79], [10.12, 1.81, 0.41], [8.5, 11.18, 0.92], [0.69, 8.26, 9.6], [7.11, 9.83, 8.52], [9.61, 3.54, 2.41], [3.91, 6.01, 10.6], [3.28, 9.02, 9.84], [6.89, 9.25, 1.77], [6.27, 7.93, 10.15], [8.49, 1.71, 7.35], [1.57, 2.81, 10.08], [6.77, 0.9, 2.7], [4.08, 2.26, 7.82], [10.91, 9.06, 2.63], [2.75, 5.59, 1.69], [1.97, 7.83, 0.3], [1.76, 7.69, 3.13], [6.91, 3.79, 5.36], [4.26, 3.24, 10.22], [6.04, 6.17, 0.91], [3.86, 3.44, 1.42], [6.56, 7.45, 5.45], [6.66, 1.54, 9.1], [8.29, 10.81, 5.99], [0.99, 3.37, 1.12], [2.03, 5.63, 7.75], [7.6, 2.58, 0.93], [4.27, 7.2, 8.28], [10.33, 5.01, 0.44], [5.91, 0.82, 5.86], [4.75, 9.13, 6.83], [9.07, 4.3, 6.99], [2.23, 3.79, 3.63], [9.1, 6.26, 5.38], [1.8, 0.04, 3.55], [4.05, 1.13, 3.86], [4.89, 11.19, 8.01]], "Te": [[3.58, 7.69, 6.38], [5.74, 3.25, 0.78], [10.46, 7.04, 0.05], [7.95, 3.33, 8.23], [3.72, 3.84, 6.94], [8.3, 7.82, 6.1], [0.42, 3.95, 2.83], [5.82, 6.09, 10.45], [3.08, 7.45, 1.83], [6.29, 8.29, 3.57], [8.66, 4.41, 5.0], [9.77, 0.37, 10.58], [0.26, 5.28, 7.09], [8.52, 5.03, 1.58], [1.48, 1.2, 8.78], [2.97, 0.35, 2.0], [9.53, 0.51, 5.14]], "Zr": [[0.17, 9.03, 7.6], [6.99, 0.23, 7.53], [6.11, 2.04, 4.28], [5.06, 9.25, 8.95], [4.27, 10.82, 5.69], [11.01, 3.56, 10.43], [8.75, 1.57, 2.15], [2.37, 7.03, 9.44], [2.7, 4.18, 11.21], [4.04, 4.6, 3.21], [8.38, 8.39, 9.38], [4.74, 1.25, 9.66], [9.08, 9.34, 2.06], [1.07, 9.45, 3.88], [2.28, 1.92, 4.75], [6.2, 10.97, 1.06], [1.61, 9.79, 10.7]]}}, "density": {"method": "The volume that VASP's r²SCAN+rVV10 gave after the learned potential's quench.", "known_error": "It was 4% from the measured density (root mean square) in 45 oxide glasses and dense films.", "g_per_cm3": 5.45}, "thermal_conductivity": {"method": "Calculated by the harmonic theory of Allen and Feldman, in r²SCAN+rVV10 without spin, by our plane-wave PAW DFT code. That relaxed the cell's atoms again at its volume, to 0.003 eV/Å, and found its force constants by perturbation theory, at 500 eV and Γ. They were interpolated to 4×4×4 wavevectors, with the long-ranged forces of the Born charges. A mode's diffusivity sums its couplings to the others by the heat flux, and we gave that sum's delta function a Gaussian's standard deviation of 1 meV, which is four spacings of the lower half of the modes. The modes have Bose–Einstein statistics, and the structure is frozen at every temperature. Anharmonicity, the long free paths of sound waves, any electrons' heat and a film's interfaces are left out.", "known_error": "It usually reads low, and it failed its check on films. For about 55 bulk oxide glasses at room temperature, it gave a median 0.8 of the measured value, and 0.65 to 1.1 for eight in ten. About a quarter of those were measured as diffusivities, which we multiplied by our own heat capacities. For 19 oxide and nitride films the median was 0.8 too, but that range was 0.5 to 1.6, and it predicted the changes between one laboratory's films no better than assuming none. In–Zn and In–Ga–Zn oxides read 0.45 to 0.75, and no oxide of Hf or Zr could be checked. Other temperatures are nearly unchecked, and the cold values can be much lower still, as Si₃N₄'s was at 100 K.", "at_300_k_w_per_m_k": 0.693, "along_x_y_and_z_at_300_k_w_per_m_k": [0.647, 0.722, 0.711], "by_temperature_w_per_m_k": {"100 K": 0.35, "150 K": 0.483, "200 K": 0.578, "250 K": 0.645, "300 K": 0.693, "400 K": 0.753, "500 K": 0.787, "600 K": 0.807}}, "dielectric_response": {"method": "Perturbation theory in r²SCAN+rVV10 by our DFT code, on a shifted 2×2×2 mesh, with the ions' part from the harmonic modes at Γ. One soft mode can dominate that part in a cell.", "known_error": "These weren't themselves checked against measurements. In 356 oxide cells both constants were a median 2% above those of a method in VASP, whose static constant erred by about 25% against measured oxides. That one was 1.6 to 1.8 times too high for five of nine films with much La or Zr, and only 0.4 to 0.6 of the four highest measured constants, those of Nb₂O₅, SrTa₂O₆, LaLuO₃ and a bismuth borate.", "electronic_dielectric_constant": 4.55, "static_dielectric_constant": 22.4, "mean_born_charges_e": {"O": -2.36, "Te": 4.15, "Zr": 5.31}}, "run_times": ["r²SCAN+rVV10 relaxation, perturbation theory with a field and Allen–Feldman sums in our DFT code (102 atoms): 654 s on 16 vCPUs (AMD EPYC)."]}